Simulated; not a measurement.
{"formula": "Hg2MnF8", "space_group": "C2/m", "property": "magnetocrystalline anisotropy and orbital moments", "method": {"name": "r²SCAN with spin–orbit coupling, in the projected form, by second variation", "program": "dft", "known_error": "On insulators with first-row d³ or high-spin d⁵ ions in our tests, it missed the measured anisotropy by up to 0.35 meV per magnetic atom. On eight of those in the DFT code, second variation missed by up to 0.13 meV, which was half of that crystal's measured value, and gave the wrong sign for one with a tiny anisotropy. r²SCAN has no unique form for spins that can tilt. On 60 random magnets with small cells, in the DFT code but with older PAW data and coarser k-meshes, the spin–orbit part in its multicollinear form, which we trust less, differed from the projected form's by a median of 21%, and had the other sign for 6. In the projected form, second variation came within 10% of self-consistent runs for 56 of the 58 of those that had both."}, "notes": ["These values belong to the calculated collinear order, which may well not be the real one, and another order would have others.", "With so heavy an element, second variation can be a third off a self-consistent result.", "The anisotropy is for 0 K, and includes the dipolar energy. We haven't tested the orbital moments against measurements.", "An element's sites are numbered as they come in the structure.", "The remaining notes are on the crystal's structure and ground state.", "In our tests on five chlorides and bromides, the gap in r²SCAN with a U was up to 1.5 eV too narrow. We have tested no fluoride, whose gap may be several eV too narrow.", "With spin–orbit coupling a gap in r²SCAN+U is usually too narrow, so it needn't be nearer the real one than the gap without.", "r²SCAN+U can choose the wrong magnetic order, or give one to a crystal that really has none."], "caution": "Some of these results are doubtful; see the notes after them.", "structure": {"cell": {"a": 9.293, "b": 7.35, "c": 4.551, "beta": 108.92}, "sites": [["Hg", "4i", 0.3384, 0, 0.6428], ["Mn", "2a", 0, 0, 0], ["F", "4i", 0.1182, 0, 0.7569], ["F", "4i", 0.4069, 0, 0.1968], ["F", "8j", 0.1246, 0.1719, 0.2431]], "relaxed_in": "r²SCAN+U (U = 1.7 eV on Mn)", "starting_structure": "a calculated one from the Alexandria database"}, "values": {"anisotropy_constant_MJ_per_m3": 0.0052, "anisotropy_energy_meV_per_magnetic_atom": 0.0048, "easy_axis": "[0.12 0 1]", "hard_axis": "[1 0 0.18]", "direction_is_clear_of_the_known_error": false, "spin_magnetisation_T": 0.24, "orbital_moments_μB": {"spins along [0.12 0 1]": {"Mn": -0.023, "F1": 0.001}, "spins along b": {"Mn": -0.021, "F1": 0.002}}}, "ground_state": {"method": "r²SCAN+U", "program": "dft", "energy_above_hull_meV_per_atom": 6, "magnetic_order": "ferromagnetic", "kind_of_order_is_decided_in_this_method": false}, "notes_on_the_results": {"notes": ["Spin–orbit coupling is added to the collinear state by second variation. In r²SCAN the spin moments within atomic spheres are Mn 2.43, F1 0.04 μB. This calculation leaves out the U, so its moments and gap differ from the ground state's. Without spin–orbit coupling, and on a rough k-mesh, the gap is about 2.6 eV.", "The easiest direction comes out as [0.12 0 1]. Spins along b cost 0.0048 meV per magnetic atom more, and along [1 0 0.18], the hardest, 0.1141. The barrier between the first two is K = 0.0052 MJ/m³, to within about 0.0006 from the k-points and their smearing. K is less than semilocal functionals usually miss by in an insulator, so which direction is easier isn't settled.", "In meV per magnetic atom, the energy along b less that along [0.12 0 1] is made of −0.0058 from spin–orbit coupling in second variation and +0.0106 from the dipolar fields between the atoms (without a sample's shape). Half the change in each element's spin–orbit energy is Hg −0.0064, Mn +0.0018, F −0.0040. That splits what two elements cause together equally between them, and would add up to the first part if second order were exact. Here the shares add up to −0.0085, which is far from it, so they are at best a rough guide to which element causes the anisotropy.", "Orbital moments are means over a site's atoms, projected on orthogonalised (Löwdin) atomic orbitals, in second variation, and positive where parallel to the atom's spin.", "The anisotropy field 2|K|/M would be 0.055 T and the hardness 0.34, but no field, magnetic hardness or energy product is given as a value, since K's sign isn't settled.", "The dipolar part is summed over the spin density of the run without spin–orbit coupling. It leaves out each atom's field on itself, taking an atom to be all the points that lie nearest to it. With touching spheres as the atoms, it would be +0.0089 meV per magnetic atom, in place of +0.0106.", "In its projected form, r²SCAN sees the spin density only along the direction that is being tested, so a tilt of the spins away from that direction has no exchange field.", "The finest k-mesh has 600 points, with a smearing of 0.05 eV. The directions are compared by their free energies at that smearing. The PAW data and the cutoff, of 627 eV, are the defaults of the DFT code.", "The remaining notes are on the crystal's structure and ground state.", "The magnetic order is undecided, since the lowest states are too close to rank with confidence."]}, "run_times": {"this_property": ["r²SCAN single point (11 atoms, 75 k-points, spin-polarised): 21 s on 4 vCPUs (Intel Xeon).", "NumPy and SciPy, dipolar sum over the spin density: 9 s on 4 vCPUs (Intel Xeon).", "r²SCAN single point with force-theorem magnetic anisotropy, continued from the converged state (11 atoms, 75 k-points, 600-point k-mesh for the non-self-consistent bands, spin-polarised): 3.5 min on 4 vCPUs (Intel Xeon).", "Together these used 16 vCPU-minutes."]}}